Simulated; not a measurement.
{"material": "amorphous C₅₉H₃₂Si₉ at 2.151 g/cm³", "nominal_atomic_percent": {"C": 59.0, "H": 32.0, "Si": 9.0}, "how_its_cells_were_made": "Learned potentials (NEPs) cooled 6 melts of about 131 atoms (starting temperature 4000 K) at 8.8 to 140 K/ps, at the stated density. Of several coolings of each, the amorphous one of lowest energy was annealed by the learned potential PET-MAD. The amorphous ones were 6 from NEP89. VASP, in r²SCAN+rVV10 without spin, then relaxed each glass's atoms at 0 K. Springs hindered gas molecules from forming while it was hot. The density is an input. So fast a quench leaves far more dangling bonds than a real film has, and the composition may really crystallise or unmix.", "remarks": ["Some of these results are doubtful; see the notes after them."], "cell": "Number 6 of 6. One cell's values scatter about the glass's.", "atoms_in_the_cell": {"C": 77, "H": 42, "Si": 12}, "structure": {"method": "A learned potential's quench, last relaxed in r²SCAN+rVV10 by our DFT code.", "cubic_cell_side_angstrom": 10.023, "positions_angstrom": {"C": [[9.71, 7.88, 0.15], [8.39, 4.06, 3.01], [1.72, 4.75, 5.74], [9.18, 0.92, 8.49], [9.2, 5.91, 1.47], [2.17, 9.62, 2.84], [6.69, 2.69, 4.43], [2.97, 4.31, 2.19], [1.27, 7.06, 1.79], [5.8, 8.76, 0.4], [4.17, 2.23, 7.31], [8.99, 5.58, 7.37], [0.43, 5.98, 2.09], [3.39, 1.81, 2.43], [0.66, 4.99, 3.2], [1.76, 8.64, 7.9], [6.93, 5.07, 1.62], [6.65, 7.95, 9.51], [9.24, 0.66, 7.12], [3.83, 1.07, 9.89], [7.06, 3.46, 5.75], [8.26, 5.03, 1.98], [6.22, 4.03, 2.27], [9.76, 9.41, 6.53], [6.47, 6.19, 0.98], [9.73, 3.8, 3.35], [1.19, 8.98, 6.62], [0.76, 1.51, 3.97], [7.93, 2.64, 6.65], [6.53, 9.98, 0.63], [7.26, 8.65, 8.36], [1.35, 1.73, 5.26], [6.38, 1.21, 0.19], [6.33, 9.35, 3.58], [3.78, 3.19, 2.14], [8.8, 5.37, 6.06], [7.38, 6.99, 0.31], [6.38, 7.94, 5.43], [8.27, 7.77, 3.64], [2.57, 7.43, 7.89], [2.09, 9.55, 9.03], [4.92, 8.09, 1.14], [8.53, 1.46, 6.24], [0.81, 0.11, 3.38], [2.65, 4.5, 4.61], [5.49, 3.86, 8.67], [4.28, 4.74, 8.95], [0.93, 7.99, 0.74], [5.17, 9.76, 4.4], [0.56, 2.78, 0.68], [3.3, 0.91, 1.17], [8.5, 1.67, 1.47], [7.7, 2.05, 0.25], [6.99, 8.32, 4.1], [5.03, 3.63, 1.53], [4.78, 5.7, 4.84], [4.97, 8.55, 5.31], [5.05, 6.62, 1.25], [9.73, 2.13, 1.74], [2.4, 9.89, 1.39], [3.14, 4.42, 8.06], [3.08, 3.22, 7.39], [4.13, 4.32, 4.76], [1.82, 9.13, 0.36], [3.86, 7.61, 8.24], [8.41, 1.98, 8.93], [5.12, 1.63, 9.6], [8.04, 2.93, 8.0], [3.06, 0.53, 8.79], [0.1, 2.4, 3.17], [5.27, 2.4, 8.35], [8.77, 6.91, 0.55], [7.09, 3.44, 3.21], [2.11, 4.59, 3.33], [3.59, 0.81, 7.38], [7.44, 4.96, 5.6], [0.22, 5.85, 8.09]], "H": [[9.03, 7.86, 4.42], [4.61, 8.82, 6.3], [6.21, 4.0, 9.46], [1.35, 3.38, 1.13], [9.43, 8.6, 9.42], [10.0, 3.43, 0.03], [8.17, 6.71, 3.42], [8.52, 1.16, 5.2], [0.21, 5.3, 9.05], [7.92, 1.29, 2.3], [5.51, 0.56, 5.05], [6.96, 8.52, 6.14], [8.64, 8.27, 2.75], [6.49, 9.19, 7.81], [2.32, 1.94, 2.66], [1.05, 2.04, 0.04], [5.4, 5.82, 3.93], [9.65, 0.28, 9.22], [5.92, 7.22, 9.0], [7.97, 9.39, 8.68], [0.09, 0.04, 2.56], [4.93, 6.46, 2.33], [4.23, 8.59, 8.5], [4.45, 0.15, 7.24], [7.53, 9.73, 0.99], [7.39, 5.14, 4.52], [6.19, 2.04, 7.9], [6.65, 9.91, 2.72], [0.21, 6.89, 8.41], [9.45, 9.44, 5.49], [5.33, 2.88, 0.76], [0.48, 9.43, 4.14], [7.74, 7.92, 7.73], [4.45, 3.98, 3.78], [4.37, 8.58, 1.92], [5.98, 4.24, 7.76], [8.11, 5.57, 8.02], [7.63, 3.84, 8.38], [0.41, 3.11, 7.51], [9.22, 8.57, 6.96], [7.45, 3.1, 0.41], [7.06, 1.67, 4.46]], "Si": [[0.29, 5.63, 5.01], [2.27, 7.8, 3.12], [1.45, 3.07, 6.46], [4.95, 6.24, 8.06], [4.04, 5.08, 0.83], [5.16, 2.98, 5.61], [3.74, 7.23, 4.71], [2.42, 0.42, 5.91], [1.53, 7.6, 5.34], [3.54, 0.47, 3.83], [1.93, 5.69, 7.36], [6.12, 6.17, 6.03]]}}, "density": {"method": "It's an input.", "g_per_cm3": 2.15}, "pressure": {"method": "The static pressure at that density, in r²SCAN+rVV10 by our DFT code.", "known_error": "It was within 1.5 GPa of VASP's in 19 films. It depends on the quench, and isn't a prediction of a deposited film's stress.", "gpa": 7.2}, "thermal_conductivity": {"method": "Calculated by the harmonic theory of Allen and Feldman, in r²SCAN+rVV10 without spin, by our plane-wave PAW DFT code. That relaxed the cell's atoms again at its volume, to 0.003 eV/Å, and found its force constants by perturbation theory, at 500 eV and the k-point (¼, ¼, ¼). They were interpolated to 4×4×4 wavevectors. The long-ranged forces of the Born charges are left out in this cell, where the filled and empty levels at that k-point, which may be a defect's, lie within 0.5 eV, and the levels there are smeared by 0.05 eV. A mode's diffusivity sums its couplings to the others by the heat flux, and we gave that sum's delta function a Gaussian's standard deviation of 2.3 meV, which is four spacings of the lower half of the modes. The modes have Bose–Einstein statistics, and the structure is frozen at every temperature. Anharmonicity, the long free paths of sound waves, any electrons' heat and a film's interfaces are left out.", "known_error": "It failed its check, and can read far too low. For 17 films of silicon nitride, silicon and carbon at room temperature, it gave a median 0.7 of the measured value, and 0.4 to 1.0 for eight in ten. It told them apart no better than one constant does. Hydrogenated silicon came out at a third of the measured value, and a bulk diamond-like carbon at under a tenth. Three carbon films read 0.8 to 1.5 at room temperature, and 0.4 to 0.9 at 100 K.", "at_300_k_w_per_m_k": 1.03, "along_x_y_and_z_at_300_k_w_per_m_k": [1.06, 1.04, 0.992], "by_temperature_w_per_m_k": {"100 K": 0.385, "150 K": 0.605, "200 K": 0.781, "250 K": 0.92, "300 K": 1.03, "400 K": 1.19, "500 K": 1.29, "600 K": 1.35}}, "notes_on_the_results": {"remarks": ["The cells together hold free molecules, which a real film might lose: 1 C2H6."]}, "run_times": ["r²SCAN+rVV10 relaxation, perturbation theory and Allen–Feldman sums in our DFT code (131 atoms): 445 s on 16 vCPUs (AMD EPYC)."]}